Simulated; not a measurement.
{"formula": "ScZrGa2", "space_group": "Amm2", "property": "optical response and colour of a metal", "method": {"name": "r²SCAN", "program": "dft", "known_error": "In our tests on 21 metals, its reflectance near 633 nm missed the measured one by 4 percentage points in the median, but by 19 to 28 in copper, TiN and AuAl₂, and in an earlier test by 38 in VN."}, "notes": ["The spectrum is that of independent particles, without local fields or spin–orbit coupling. The free electrons' damping isn't calculated, but taken as 0.1 eV. The transitions between bands are smeared by 0.1 eV, and their lifetimes, which would smooth peaks and dips, are left out.", "A reflectance is a flat surface's at normal incidence, and the colour is that of its mirror reflection in daylight. They and ε are means over polarisations. The film is free-standing and has that mean ε, and the sunlight is AM1.5G. The sphere is far smaller than the wavelength, and a value for a range is a mean over photon energy. The dip is the lowest clear local minimum from 390 to 750 nm, and its place is only rough.", "The lowest plasmon is taken as the first energy at which ε₁ rises through zero with an ε₂ under 2, or under 5 if that zero is sharp. The strongest peak of energy loss can lie far higher. Over 8 eV ε₁ often grazes zero, so the plasmon can be many eV wide, and another zero could have counted. Its energy hasn't been tested against measurement."], "structure": {"cell": {"a": 3.813, "b": 4.021, "c": 10.187}, "sites": [["Sc", "2a", 0, 0, 0], ["Zr", "2b", 0.5, 0, 0.2792], ["Ga", "2a", 0, 0, 0.7238], ["Ga", "2b", 0.5, 0, 0.5594]], "relaxed_in": "r²SCAN", "starting_structure": "a calculated one from the Alexandria database"}, "values": {"unscreened_plasma_energy_of_free_electrons_eV": 3.53, "least_unscreened_plasma_energy_over_polarisations_eV": 2.43, "polarisation_of_plasmon_and_onset": "along a", "lowest_plasmon_eV": 15.19, "interband_onset_eV": null, "reflectance_percent": {"450 nm": 39, "550 nm": 47, "633 nm": 48, "650 nm": 48}, "permittivity_at_633_nm": {"ε1": 0.35, "ε2": 15}, "dip_in_reflectance": {"wavelength_nm": 490, "reflectance_percent": 36}, "interband_ε2": {"0.5 eV": 58, "0.75 eV": 32, "1 eV": 26, "1.25 eV": 19, "1.5 eV": 18, "2 eV": 14, "3 eV": 12, "5 eV": 11}, "colour_CIELAB": {"L*": 73, "a*": 2, "b*": 8, "C*": 8}, "sunlight_absorbed_by_an_opaque_piece_percent": 49, "daylight_through_a_10_nm_film_percent": 36, "width_of_hyperbolic_range_eV": 0.0, "absorption_of_a_small_sphere_in_water_um2_per_um3": {"400 to 700 nm": 18, "700 to 1350 nm": 6.9}, "mean_interband_ε2_from_800_to_2500_nm": 28}, "ground_state": {"method": "r²SCAN", "program": "dft", "energy_above_hull_meV_per_atom": 19, "magnetic_order": "none"}, "notes_on_the_results": {"notes": ["The free electrons' plasma energy is 3.53 eV (4.6 along a, 2.4 along b and 3.2 along c). The plasmon is given for light polarised along a, where the crystal conducts best. That polarisation's ε₁ first rises through zero at 1.89 eV, but with an ε₂ of 10 that is too damped to count as a plasmon. The lowest zero that is sharp, or has little loss, is the plasmon at 15.19 eV.", "Up to 8 eV, the mean ε₂ of the transitions between bands has local peaks of 58 at 0.5 eV, 12 at 3.0 eV and 14 at 5.8 eV. For light polarised along a, the ε₂ of the transitions between bands is already over 1 at 0.3 eV, the lowest energy that is looked at, so no onset is given. A clear window, in which it stays under 1 just above the plasmon, is looked for only where the plasmon lies under 5 eV.", "At 633 nm, by axis, ε is 1.0 + 10i along a, 4.5 + 15i along b and −4.5 + 19i along c. Depending on the polarisation, it reflects 40% along a, 45% along b and 58% along c, a contrast of 17 points by the unrounded values.", "Between 0.5 and 5 eV, a small sphere of it in water absorbs with its most prominent peak at 2.40 eV, where its cross-section for each volume is 24 μm² per μm³ and ε is −2.5 + 6.7i for the polarisation that absorbs most. By 5 eV that cross-section has risen further, to 32. The sphere's plasmon needs ε₁ near −3.5 and a small ε₂.", "From 0.32 eV to 2.48 eV, ε₁ is negative for one polarisation and positive for another, and that is the widest of several such stretches. But to count as hyperbolic it has to be larger in size than ε₂ in both, and no such range is 0.05 eV wide. Within that stretch it comes nearest at 1.36 eV, where ε is −7.3 + 16i along a, 8.8 + 21i along b and 1.7 + 17i along c."]}, "run_times": {"this_property": ["r²SCAN single point with independent-particle optics (4 atoms, 864 k-points, 432-point k-mesh for the optics, 60 bands, k·p interpolation between the k-points): 49 s on 4 vCPUs (AMD EPYC)."]}}